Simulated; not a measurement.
{"property": "binding energies and charge levels of a defect pair", "host": "monoclinic HfO₂", "formula": "HfO2", "space_group": "P2_1/c", "defect": "N on a site of O next to Sr on a site of Hf", "symbol": "N_O–Sr_Hf", "method": "The defects' values and the gaps are calculated by DFT, and not measured. The main ones are the hybrid HSE06's, with PBE0's and r²SCAN's beside them where those were obtained. The program is the DFT code, a plane-wave PAW code, at 420 eV, with one mean-value k-point in each supercell. In every functional the cell is held at r²SCAN's lattice, and the host's sites and the distances between them are r²SCAN's. At each charge r²SCAN relaxed many starts in the small cell (sites, bonds made or broken, spins and random moves), and the best of those in the main cell. HSE06 then relaxed the best few at the charges that might be stable, with further starts where a carrier might settle on one atom. PBE0, whose gap is wider, relaxed HSE06's lowest states again. Charged cells have Kumagai and Oba's correction (Phys. Rev. B 89, 195205), by our own code, with the static permittivity. Band edges are the perfect crystal's in the same functional, a hybrid's from a coarse mesh plus r²SCAN's change to a fine one, and they aren't shifted to the measured gap. As a check of the size, r²SCAN's lowest structures were relaxed again in the large cell. There is no spin–orbit coupling, dispersion term or vibrational energy. Each run's spin is collinear and fixed. Open shells with no net spin were tried only on dangling bonds in a covalent crystal, or where some moments had turned over by themselves. Holes on separate anions were mostly tried only with parallel spins, so their net spin is undecided.", "known_error": "Against 60 measured levels of pairs, most of them in Si and none a deep one in an oxide, this method's HSE06 missed by 0.09 eV on average and by at most 0.42, so close levels or spins may be in the wrong order, and 14 of the 60 came out metastable or at or beyond a band's edge. Against 18 measured binding energies HSE06 missed by 0.21 eV on average and by at most 0.74, nearly always binding too strongly. Other functionals' values weren't checked against measurements. Levels in wide-gap oxides and nitrides are probably less sure, since they move with the share of exact exchange. The large cell moved about 95% of r²SCAN's levels and bindings by 0.09 eV or less, though it tends to move a layered host's further. Searching 61 defects again, with three times the random moves, found a lower state in HSE06 for 5 of them, by 0.2 to 0.5 eV, and at 7 of 183 stable charges.", "definitions": "The two parts are nearest neighbours of their kinds of site, except where an atom has left its site and joins them, and an interstitial lies beside its partner or on an atom beside it. A binding energy is the separate parts' energy less the pair's, so it's positive where they attract. At a fixed charge the parts share it in the cheapest way that their counted states allow, which may leave a hole (h⁺) or an electron (e⁻) to the crystal. At a given Fermi level each has its own stable charge, and electrons come and go at that level. A neutral defect is the lowest of its neutral state and its charged ones with their carriers given to the crystal, at the band's edge or self-trapped. Each charge has the lowest sites, shape and spin that were found for it, so a level may join states on unlike sites. Levels are thermodynamic. Stable charges, structures and unlabelled values are HSE06's. A level at or just beyond an edge is of a localised state, and may lie inside the real gap, above all where HSE06's is too narrow. Another functional's values are for the same charges, from its own valence band, and may lie outside its own gap. They're left out where no such state was obtained in it, or its lowest isn't counted. A state isn't counted if a carrier has over 30% of its weight spread on the far half of the atoms, so shallow, hydrogen-like levels are missing, and such a donor or acceptor shows as charged across the gap. Nor is one in which the host breaks down at an extreme charge, by joining its anions with more holes than the parts bring or by further atoms leaving their sites, though most that have a milder charge's shape do count, as do most pairs with v_O at +2. Such states weren't searched in full. A state's energy is its cell's less the perfect cell's, with its electrons exchanged at the valence band's top and no reservoir for its atoms. Its nearest atoms are in Å from its middle. An atom's moment is the spin in its share of the cell, which can be a neighbour's dangling bond's. A small v is a vacancy.", "notes_with_values_in_HSE06_unless_they_name_another_method": ["Some of these results are doubtful; see the notes after them."], "band_gap_eV": {"HSE06": 5.69, "PBE0": 6.45, "r2SCAN": 4.59}, "binding_energies": {"at_fixed_charge": [{"reaction": "N_O(+4) + Sr_Hf(0) → N_O–Sr_Hf(+4)", "binding_eV": {"HSE06": 1.89, "PBE0": 1.89, "r2SCAN": 2.04, "r2SCAN_in_the_large_cell": 2.05}}, {"reaction": "N_O(+3) + Sr_Hf(0) → N_O–Sr_Hf(+3)", "binding_eV": {"HSE06": 2.84, "PBE0": 2.84, "r2SCAN": 2.97, "r2SCAN_in_the_large_cell": 2.96}}, {"reaction": "N_O(+4) + Sr_Hf(-2) → N_O–Sr_Hf(+2)", "binding_eV": {"HSE06": 2.89, "PBE0": 2.91, "r2SCAN": 2.91, "r2SCAN_in_the_large_cell": 2.96}}, {"reaction": "N_O(+2) + Sr_Hf(-2) → N_O–Sr_Hf(0)", "binding_eV": {"HSE06": 1.59, "PBE0": 1.59, "r2SCAN": 1.61, "r2SCAN_in_the_large_cell": 1.6}}, {"reaction": "N_O(+1) + Sr_Hf(-2) → N_O–Sr_Hf(-1)", "binding_eV": {"HSE06": 1.18, "PBE0": 1.18, "r2SCAN": 1.22, "r2SCAN_in_the_large_cell": 1.22}}, {"reaction": "N_O(-1) + Sr_Hf(-2) → N_O–Sr_Hf(-3)", "binding_eV": {"HSE06": -0.82, "PBE0": -0.82, "r2SCAN": -0.79, "r2SCAN_in_the_large_cell": -0.81}}], "by_fermi_level_in_HSE06": [{"fermi_level": "the host's own trapped hole's", "reaction": "N_O(+6) + Sr_Hf(+2) + 4 e⁻ → N_O–Sr_Hf(+4)", "binding_eV": {"HSE06": 0.59}}, {"fermi_level": "mid-gap", "reaction": "N_O(-1) + Sr_Hf(-2) → N_O–Sr_Hf(-3)", "binding_eV": {"HSE06": -0.82}}, {"fermi_level": "the conduction band's bottom", "reaction": "N_O(-1) + Sr_Hf(-2) → N_O–Sr_Hf(-3)", "binding_eV": {"HSE06": -0.82}}], "between_neutral_defects_in_HSE06": {"binding_eV": {"HSE06": 2.73}, "with_their_carriers_in_the_crystal": []}, "further_apart_in_r2SCAN": {"charge": -3, "about": "Some pairings beyond nearest neighbours, on the nearest pair's kinds of site, each relaxed once at its spin, with no search. A negative energy means that it's bound more strongly.", "pairings": [{"sites_apart_Å": 3.84, "energy_above_the_nearest_pair_eV": {"r2SCAN": -0.43}}, {"sites_apart_Å": 4.02, "energy_above_the_nearest_pair_eV": {"r2SCAN": -0.4}}, {"sites_apart_Å": 4.24, "energy_above_the_nearest_pair_eV": {"r2SCAN": -0.4}}, {"sites_apart_Å": 4.36, "energy_above_the_nearest_pair_eV": {"r2SCAN": -0.43}}, {"sites_apart_Å": 4.45, "energy_above_the_nearest_pair_eV": {"r2SCAN": -0.38}}, {"sites_apart_Å": 4.49, "energy_above_the_nearest_pair_eV": {"r2SCAN": -0.17}}, {"sites_apart_Å": 4.6, "energy_above_the_nearest_pair_eV": {"r2SCAN": -0.4}}, {"sites_apart_Å": 4.92, "energy_above_the_nearest_pair_eV": {"r2SCAN": -0.5}}]}}, "stable_charges_in_HSE06": [4, 3, 2, 0, -1, -3], "charge_transition_levels": [{"transition": "(+4/+3)", "above_valence_band_eV": {"HSE06": 0.36, "PBE0": 0.75, "r2SCAN": -0.42, "r2SCAN_in_the_large_cell": -0.4}, "below_conduction_band_in_HSE06_eV": 5.32}, {"transition": "(+3/+2)", "above_valence_band_eV": {"HSE06": 1.05, "PBE0": 1.43, "r2SCAN": 0.37, "r2SCAN_in_the_large_cell": 0.34}, "below_conduction_band_in_HSE06_eV": 4.63}, {"transition": "(+2/0)", "above_valence_band_eV": {"HSE06": 1.91, "PBE0": 2.29, "r2SCAN": 1.08, "r2SCAN_in_the_large_cell": 1.1}, "below_conduction_band_in_HSE06_eV": 3.78}, {"transition": "(0/-1)", "above_valence_band_eV": {"HSE06": 2.22, "PBE0": 2.62, "r2SCAN": 1.49, "r2SCAN_in_the_large_cell": 1.47}, "below_conduction_band_in_HSE06_eV": 3.46}, {"transition": "(-1/-3)", "above_valence_band_eV": {"HSE06": 2.66, "PBE0": 3.05, "r2SCAN": 1.85, "r2SCAN_in_the_large_cell": 1.87}, "below_conduction_band_in_HSE06_eV": 3.02}], "levels_of_metastable_charges_between": [{"transition": "(+2/+1)", "above_valence_band_eV": {"HSE06": 2.07, "r2SCAN": 1.31}, "below_conduction_band_in_HSE06_eV": 3.62}, {"transition": "(+1/0)", "above_valence_band_eV": {"HSE06": 1.75, "r2SCAN": 0.86}, "below_conduction_band_in_HSE06_eV": 3.93}, {"transition": "(-1/-2)", "above_valence_band_eV": {"HSE06": 2.75, "r2SCAN": 1.85}, "below_conduction_band_in_HSE06_eV": 2.94}, {"transition": "(-2/-3)", "above_valence_band_eV": {"HSE06": 2.58, "r2SCAN": 1.85}, "below_conduction_band_in_HSE06_eV": 3.11}], "parts_alone": {"N_O": {"stable_charges_in_HSE06": [6, 5, 4, 2, -1], "charge_transition_levels": [{"transition": "(+6/+5)", "above_valence_band_eV": {"HSE06": 0.22, "PBE0": 0.6, "r2SCAN": -0.72, "r2SCAN_in_the_large_cell": -0.7}, "below_conduction_band_in_HSE06_eV": 5.47}, {"transition": "(+5/+4)", "above_valence_band_eV": {"HSE06": 0.53, "PBE0": 0.91, "r2SCAN": -0.15, "r2SCAN_in_the_large_cell": -0.15}, "below_conduction_band_in_HSE06_eV": 5.15}, {"transition": "(+4/+2)", "above_valence_band_eV": {"HSE06": 1.26, "PBE0": 1.64, "r2SCAN": 0.43, "r2SCAN_in_the_large_cell": 0.42}, "below_conduction_band_in_HSE06_eV": 4.43}, {"transition": "(+2/-1)", "above_valence_band_eV": {"HSE06": 1.71, "PBE0": 2.1, "r2SCAN": 0.93, "r2SCAN_in_the_large_cell": 0.94}, "below_conduction_band_in_HSE06_eV": 3.97}], "levels_of_metastable_charges_between": [{"transition": "(+4/+3)", "above_valence_band_eV": {"HSE06": 1.31, "PBE0": 1.7, "r2SCAN": 0.51, "r2SCAN_in_the_large_cell": 0.51}, "below_conduction_band_in_HSE06_eV": 4.37}, {"transition": "(+3/+2)", "above_valence_band_eV": {"HSE06": 1.21, "PBE0": 1.58, "r2SCAN": 0.35, "r2SCAN_in_the_large_cell": 0.33}, "below_conduction_band_in_HSE06_eV": 4.48}, {"transition": "(+2/+1)", "above_valence_band_eV": {"HSE06": 1.81, "PBE0": 2.2, "r2SCAN": 1.09, "r2SCAN_in_the_large_cell": 1.09}, "below_conduction_band_in_HSE06_eV": 3.87}, {"transition": "(+1/0)", "above_valence_band_eV": {"HSE06": 1.75, "PBE0": 2.12, "r2SCAN": 0.8, "r2SCAN_in_the_large_cell": 0.82}, "below_conduction_band_in_HSE06_eV": 3.94}, {"transition": "(0/-1)", "above_valence_band_eV": {"HSE06": 1.58, "PBE0": 1.98, "r2SCAN": 0.89, "r2SCAN_in_the_large_cell": 0.9}, "below_conduction_band_in_HSE06_eV": 4.11}]}, "Sr_Hf": {"stable_charges_in_HSE06": [2, 1, 0, -2], "charge_transition_levels": [{"transition": "(+2/+1)", "above_valence_band_eV": {"HSE06": 0.38, "PBE0": 0.76, "r2SCAN": -0.19, "r2SCAN_in_the_large_cell": -0.18}, "below_conduction_band_in_HSE06_eV": 5.3}, {"transition": "(+1/0)", "above_valence_band_eV": {"HSE06": 0.59, "PBE0": 0.97, "r2SCAN": -0.08, "r2SCAN_in_the_large_cell": -0.08}, "below_conduction_band_in_HSE06_eV": 5.1}, {"transition": "(0/-2)", "above_valence_band_eV": {"HSE06": 1.21, "PBE0": 1.59, "r2SCAN": 0.41, "r2SCAN_in_the_large_cell": 0.42}, "below_conduction_band_in_HSE06_eV": 4.48}], "levels_of_metastable_charges_between": [{"transition": "(0/-1)", "above_valence_band_eV": {"HSE06": 1.33, "PBE0": 1.72, "r2SCAN": 0.38, "r2SCAN_in_the_large_cell": 0.38}, "below_conduction_band_in_HSE06_eV": 4.36}, {"transition": "(-1/-2)", "above_valence_band_eV": {"HSE06": 1.08, "PBE0": 1.47, "r2SCAN": 0.44, "r2SCAN_in_the_large_cell": 0.46}, "below_conduction_band_in_HSE06_eV": 4.6}]}}, "states": [{"method": "HSE06", "charge": 4, "stable_for_fermi_levels_eV": [0.0, 0.36], "net_spin_μB": 1, "structure": "One O lies between the sites, with 1 N at 1.30 Å, 4 O at 2.19 to 2.70 Å, 1 Hf at 2.21 Å and 1 Sr at 2.47 Å. One N lies between the sites, with 3 O at 1.30 to 1.32 Å, 3 Hf at 2.56 to 2.87 Å and 1 Sr at 2.94 Å. One Sr lies 0.43 Å from a 7-fold site of Hf, with 7 O at 2.22 to 2.81 Å and 1 N at 2.94 Å. A 3-fold site of O is empty, 1.03 Å from the O, 2.21 Å from the N and 2.10 Å from the Sr. A 3-fold site of O is empty, 3.13 Å from the O, 3.21 Å from the N and 1.70 Å from the Sr. The two empty sites are 2.83 Å apart. Its largest moments, in μB, are 0.49 on N, 0.17 on O, 0.15 on O and 0.10 on O.", "energy_eV": {"HSE06": 12361.445}, "of_which_Kumagai_Oba_correction_eV": 1.167, "nearest_atoms": ["O -0.01 -1.19 -0.02", "N 0.26 -1.08 1.24", "Sr -0.87 1.10 -0.36", "O 0.13 -2.11 2.07", "O -0.18 0.05 1.78", "Hf 1.97 -1.92 -0.65", "O -1.97 2.42 -1.78", "O 0.86 2.43 -2.14", "O 2.66 2.38 0.88", "Hf 1.91 3.59 -0.73", "Hf -0.78 -1.46 -2.95", "O 2.40 -0.28 0.78", "O -2.31 2.46 0.99", "O -2.14 -0.32 -1.89", "Hf 1.57 1.28 2.19", "O 1.01 -2.36 -2.42", "O 0.80 -3.55 -0.06", "Hf -1.95 -1.38 2.50", "O 0.16 2.63 2.52", "O 0.03 4.35 -0.81", "O -2.75 -0.34 0.91", "O 0.44 0.09 -3.46", "O -1.73 -2.92 -1.62", "O 2.82 -0.27 -1.81", "O 2.00 -0.23 3.47", "O -2.25 -2.85 1.00"], "next_state_found": {"method": "HSE06", "higher_by_eV": {"HSE06": 0.15}, "net_spin_μB": 1, "structure": "One N lies between the sites, with 2 O at 1.23 to 1.26 Å, 2 Hf at 2.31 to 2.89 Å and 1 Sr at 2.69 Å. One Sr lies 0.76 Å from a 7-fold site of Hf, with 8 O at 2.23 to 2.96 Å and 1 N at 2.69 Å. A 3-fold site of O is empty, 3.01 Å from the N and 1.60 Å from the Sr. Those two atoms are 2.69 Å apart. Its largest moments, in μB, are 0.77 on O and 0.15 on O."}}, {"method": "HSE06", "charge": 3, "stable_for_fermi_levels_eV": [0.36, 1.05], "net_spin_μB": 0, "structure": "One N lies between the sites, with 2 O at 1.24 to 1.25 Å, 2 Hf at 2.32 to 2.87 Å and 1 Sr at 2.70 Å. One Sr lies 0.85 Å from a 7-fold site of Hf, with 8 O at 2.16 to 3.05 Å and 1 N at 2.70 Å. A 3-fold site of O is empty, 3.04 Å from the N and 1.42 Å from the Sr. Those two atoms are 2.70 Å apart.", "energy_eV": {"HSE06": 12361.807}, "of_which_Kumagai_Oba_correction_eV": 0.618, "nearest_atoms": ["N -0.20 -1.76 0.57", "Sr -0.55 0.69 -0.51", "O 0.23 -1.57 -0.57", "O 0.04 -0.83 1.38", "O -1.85 1.67 -1.94", "O 2.80 1.54 0.72", "Hf -1.57 -2.32 2.37", "O -2.17 1.65 0.87", "Hf 2.08 2.80 -0.88", "O 1.02 1.67 -2.33", "Hf 1.75 0.43 2.04", "O -2.55 -1.21 0.79", "O 0.30 1.75 2.34", "O 0.27 -3.29 2.60", "O 0.15 3.46 -0.91", "O 0.79 -4.09 -0.03", "O -1.99 -1.07 -2.01", "O -2.10 -3.74 0.89", "O 2.55 -1.15 0.67", "Hf 2.15 -2.73 -0.76"], "next_state_found": {"method": "HSE06", "higher_by_eV": {"HSE06": 0.04}, "net_spin_μB": 0, "structure": "One N lies between the sites, with 2 O at 1.23 to 1.27 Å and 3 Hf at 2.50 to 2.95 Å. One Sr lies 0.39 Å from a 7-fold site of Hf, with 7 O at 2.25 to 2.98 Å and 1 N at 3.06 Å. A 3-fold site of O is empty, 3.77 Å from the N and 1.73 Å from the Sr. Those two atoms are 3.06 Å apart."}}, {"method": "HSE06", "charge": 2, "stable_for_fermi_levels_eV": [1.05, 1.91], "net_spin_μB": 1, "structure": "One N lies between the sites, with 2 O at 1.33 to 1.37 Å, 3 Hf at 2.44 to 2.91 Å and 1 Sr at 2.99 Å. One Sr lies 0.34 Å from a 7-fold site of Hf, with 7 O at 2.26 to 3.02 Å and 1 N at 2.99 Å. A 3-fold site of O is empty, 3.76 Å from the N and 1.77 Å from the Sr. Those two atoms are 2.99 Å apart. Its largest moments, in μB, are 0.67 on N, 0.14 on O and 0.11 on O.", "energy_eV": {"HSE06": 12362.861}, "of_which_Kumagai_Oba_correction_eV": 0.206, "nearest_atoms": ["N -0.05 -2.17 0.27", "Sr -0.75 0.68 -0.30", "O 0.31 -1.39 -0.74", "O 0.58 -3.37 0.09", "O 2.74 1.91 0.80", "O -1.76 2.05 -1.79", "Hf 2.09 3.18 -0.77", "O -2.14 2.09 1.00", "Hf 1.60 0.75 2.14", "O 1.07 2.09 -2.26", "O -0.10 -0.14 1.86", "O -2.07 -3.32 0.98", "Hf -1.31 -1.74 2.31", "O -2.00 -0.70 -1.96", "O -2.53 -0.76 0.80", "Hf 2.29 -2.20 -0.76", "O 0.37 -2.91 2.71", "O 0.22 3.94 -0.84", "O -1.57 -3.33 -1.65", "O 0.40 2.38 2.56", "Hf -1.09 -4.84 -0.24", "O 2.60 -0.73 0.75"], "next_state_found": {"method": "HSE06", "higher_by_eV": {"HSE06": 0.05}, "net_spin_μB": 1, "structure": "One N lies between the sites, with 2 O at 1.33 to 1.35 Å, 2 Hf at 2.30 to 2.65 Å and 1 Sr at 2.69 Å. One Sr lies 0.63 Å from a 7-fold site of Hf, with 7 O at 2.19 to 2.84 Å and 1 N at 2.69 Å. A 3-fold site of O is empty, 3.09 Å from the N and 1.62 Å from the Sr. Those two atoms are 2.69 Å apart. Its largest moments, in μB, are 0.62 on N, 0.15 on O and 0.13 on O."}}, {"method": "HSE06", "charge": 1, "stable_for_fermi_levels_eV": null, "net_spin_μB": 0, "structure": "One N lies between the sites, with 2 O at 1.45 Å, 2 Hf at 2.21 to 2.48 Å and 1 Sr at 3.16 Å. One Sr lies on a 7-fold site of Hf, with 7 O at 2.27 to 3.00 Å and 1 N at 3.16 Å. A 3-fold site of O is empty, 2.11 Å from the N and 1.83 Å from the Sr. Those two atoms are 3.16 Å apart.", "energy_eV": {"HSE06": 12364.928}, "of_which_Kumagai_Oba_correction_eV": 0.023}, {"method": "HSE06", "charge": 0, "stable_for_fermi_levels_eV": [1.91, 2.22], "net_spin_μB": 1, "structure": "One O lies between the sites, with 1 N at 1.35 Å, 2 Hf at 2.13 to 2.67 Å, 2 O at 2.56 to 2.62 Å and 1 Sr at 2.59 Å. One N lies 0.56 Å from a 3-fold site of O, with 1 O at 1.35 Å and 3 Hf at 2.14 to 2.62 Å. One Sr lies on a 7-fold site of Hf, with 7 O at 2.25 to 2.59 Å. A 3-fold site of O is empty, 1.04 Å from the O, 2.31 Å from the N and 1.99 Å from the Sr. Its largest moments, in μB, are 0.67 on N and 0.22 on O.", "energy_eV": {"HSE06": 12366.681}, "of_which_Kumagai_Oba_correction_eV": 0, "nearest_atoms": ["O 0.14 0.49 0.05", "N 0.49 1.77 0.33", "Sr -0.86 -1.89 0.14", "Hf 2.24 0.68 -0.25", "Hf -1.07 3.35 0.17", "O 1.12 -2.90 0.49", "Hf -0.55 0.39 -2.52", "O -1.71 -3.48 -1.37", "O -0.13 -1.22 2.32", "O -2.05 -0.70 -1.57", "O -2.64 -0.66 1.28", "O -2.14 -3.52 1.43", "O 1.27 1.31 -2.10", "Hf 1.56 2.90 2.43", "O -1.62 1.90 -1.29", "O 0.63 -1.23 -3.00", "O -2.03 1.80 1.38", "O 3.06 1.79 1.37", "O 0.36 1.40 3.08", "O -0.16 3.93 2.00", "O 3.04 -0.86 -1.44"], "next_state_found": {"method": "HSE06", "higher_by_eV": {"HSE06": 0.04}, "net_spin_μB": 1, "structure": "One O lies between the sites, with 1 N at 1.32 Å, 2 Hf at 2.13 to 2.75 Å, 3 O at 2.60 to 2.73 Å and 1 Sr at 2.61 Å. One Sr lies on a 7-fold site of Hf, with 7 O at 2.26 to 2.61 Å. One N lies on a 3-fold site of O, with 1 O at 1.32 Å and 3 Hf at 2.15 to 2.44 Å. A 3-fold site of O is empty, 1.55 Å from the O, 1.85 Å from the Sr and 2.64 Å from the N. Its largest moments, in μB, are 0.59 on N and 0.29 on O."}}, {"method": "HSE06", "charge": -1, "stable_for_fermi_levels_eV": [2.22, 2.66], "net_spin_μB": 0, "structure": "One N lies between the sites, with 1 O at 1.51 Å, 3 Hf at 2.05 to 2.55 Å and 1 Sr at 2.71 Å. One Sr lies 0.38 Å from a 7-fold site of Hf, with 6 O at 2.26 to 2.62 Å and 1 N at 2.71 Å. A 3-fold site of O is empty, 1.09 Å from the N and 1.69 Å from the Sr. Those two atoms are 2.71 Å apart.", "energy_eV": {"HSE06": 12368.905}, "of_which_Kumagai_Oba_correction_eV": 0.158, "nearest_atoms": ["N -1.19 -0.32 -0.27", "Sr 1.31 0.58 0.30", "O -2.44 -0.60 -1.05", "Hf -1.31 -2.00 0.90", "Hf -0.84 0.46 -2.18", "O 0.37 2.52 0.99", "O 2.39 -0.81 1.81", "O 0.81 1.46 -1.87", "O 2.79 -0.87 -1.00", "Hf -3.40 0.84 0.25", "O -1.98 2.08 -0.81", "O 2.77 1.91 1.97", "O 3.23 1.97 -0.83", "O -0.44 -1.03 2.50", "O -2.91 -0.72 1.74", "O 0.51 -2.79 0.94", "O 0.32 -1.14 -2.66"], "next_state_found": {"method": "HSE06", "higher_by_eV": {"HSE06": 0.2}, "net_spin_μB": 0, "structure": "One N lies 0.71 Å from a 4-fold site of O, with 1 O at 1.51 Å, 3 Hf at 2.08 to 2.32 Å and 1 Sr at 2.50 Å. One Sr lies on a 7-fold site of Hf, with 6 O at 2.27 to 2.46 Å and 1 N at 2.50 Å. Those two atoms are 2.50 Å apart."}}, {"method": "HSE06", "charge": -2, "stable_for_fermi_levels_eV": null, "net_spin_μB": 1, "structure": "One Sr lies on a 7-fold site of Hf, with 6 O at 2.26 to 2.44 Å and 1 N at 2.48 Å. One N lies on a 4-fold site of O, with 3 Hf at 2.15 to 2.21 Å, 1 Sr at 2.48 Å and 5 O at 2.58 to 2.79 Å. Those two atoms are 2.48 Å apart. Its largest moments, in μB, are 0.83 on N.", "energy_eV": {"HSE06": 12371.655}, "of_which_Kumagai_Oba_correction_eV": 0.534}, {"method": "HSE06", "charge": -3, "stable_for_fermi_levels_eV": [2.66, 5.69], "net_spin_μB": 0, "structure": "One N lies on a 4-fold site of O, with 3 Hf at 2.02 to 2.11 Å, 1 Sr at 2.42 Å and 2 O at 2.51 to 2.55 Å. One Sr lies on a 7-fold site of Hf, with 6 O at 2.27 to 2.46 Å and 1 N at 2.42 Å. Those two atoms are 2.42 Å apart.", "energy_eV": {"HSE06": 12374.232}, "of_which_Kumagai_Oba_correction_eV": 1.071, "nearest_atoms": ["N -0.63 0.81 0.64", "Sr 0.63 -0.81 -0.64", "Hf 0.15 2.11 1.98", "Hf -2.00 -0.42 1.54", "Hf -1.60 1.70 -1.01", "O 2.62 0.21 -0.26", "O 1.81 -2.64 -1.37", "O -0.16 0.73 -2.21", "O 1.44 -1.59 1.50", "O -1.10 -2.13 0.50", "O -0.62 -2.04 -2.38", "O -2.86 0.20 -0.34", "O -0.98 3.31 0.33", "O -0.91 0.59 3.28"], "next_state_found": {"method": "HSE06", "higher_by_eV": {"HSE06": 0.08}, "net_spin_μB": 0, "structure": "One Sr lies on a 7-fold site of Hf, with 6 O at 2.28 to 2.47 Å and 1 N at 2.35 Å. One N lies 0.30 Å from a 4-fold site of O, with 3 Hf at 2.03 to 2.08 Å, 1 Sr at 2.35 Å and 2 O at 2.47 to 2.61 Å. Those two atoms are 2.35 Å apart."}}, {"method": "HSE06", "charge": -5, "stable_for_fermi_levels_eV": null, "net_spin_μB": 0, "structure": "One N lies on a 4-fold site of O, with 3 Hf at 2.02 to 2.10 Å, 1 Sr at 2.46 Å and 2 O at 2.50 to 2.56 Å. One Sr lies on a 7-fold site of Hf, with 6 O at 2.29 to 2.52 Å and 1 N at 2.46 Å. Those two atoms are 2.46 Å apart.", "energy_eV": {"HSE06": 12386.706}, "of_which_Kumagai_Oba_correction_eV": 2.392}], "search": {"charges_tried": [-5, -4, -3, -2, -1, 0, 1, 2, 3, 4, 5], "r2SCAN_relaxations_in_the_small_cell": 685, "r2SCAN_relaxations_in_the_main_cell": 78, "HSE06_relaxations": 50}, "host_crystal": {"lattice": "relaxed in r²SCAN", "primitive_cell_Å": ["5.1140 0.0000 -0.0063", "0.0000 5.1815 0.0000", "-0.8642 0.0000 5.2243"], "atoms_Å": ["Hf 0.8923 0.2168 1.5230", "Hf 3.3574 4.9648 3.6950", "Hf 3.7896 2.8075 1.0828", "Hf 0.4602 2.3740 4.1351", "O -0.1845 3.8465 2.7241", "O 4.4343 1.3350 2.4938", "O 4.0022 1.2557 5.1060", "O 0.2476 3.9258 0.1120", "O 1.6318 0.8613 3.4243", "O 2.6180 4.3202 1.7937", "O 2.1859 3.4521 4.4058", "O 2.0639 1.7294 0.8121"], "static_permittivity_in_r2SCAN_xx_yy_zz": [19.8, 18.3, 15.0], "supercells": {"small": {"atoms": 96, "nearest_image_Å": 10.6}, "main": {"atoms": 144, "nearest_image_Å": 12.4, "matrix": [[-1, 2, -1], [1, 2, 1], [2, -1, -1]], "k_point": [0.23, -0.23, -0.208]}, "large": {"atoms": 288, "nearest_image_Å": 15.9}}}, "notes_on_the_results": {"notes_with_values_in_HSE06_unless_they_name_another_method": ["N_O–Sr_Hf(+4) has more of the host's atoms off their sites than at -3, so its further carriers may be held by the rearranged host as much as by the defect.", "N_O–Sr_Hf(+4) fits a point charge poorly, so its correction may be off by 0.2 eV, by a rough estimate.", "N_O–Sr_Hf(0) has rearranged so that its parts' sites are 4.46 Å apart, against 2.04 Å for the nearest such sites, so its binding and levels aren't those of a plain pair on nearest sites. One on neighbouring sites was 0.06 eV higher.", "N_O–Sr_Hf(0) has more of the host's atoms off their sites than at -3, so its further carriers may be held by the rearranged host as much as by the defect.", "N_O(+6) has more of the host's atoms off their sites than at -1, so its further carriers may be held by the rearranged host as much as by the defect.", "N_O(+6) has a charge correction of 3.3 eV, so its energy is less sure.", "N_O(+6) fits a point charge poorly, so its correction may be off by 0.2 eV, by a rough estimate.", "N_O(+5) fits a point charge poorly, so its correction may be off by 0.2 eV, by a rough estimate.", "N_O(+3) has more of the host's atoms off their sites than at -1, so its further carriers may be held by the rearranged host as much as by the defect.", "Sr_Hf(+2) has more bonds between the host's anions than at -2, so its further holes may be held by the rearranged host as much as by the defect.", "Sr_Hf(+1) has more bonds between the host's anions than at -2, so its further holes may be held by the rearranged host as much as by the defect.", "Sr_Hf(0) has more of the host's atoms off their sites than at -2, so its further carriers may be held by the rearranged host as much as by the defect.", "In HSE06 the host traps a hole by itself, 0.10 eV from the band's edge, so a further one that a defect holds no more than 0.05 eV deeper isn't counted."]}, "run_times": ["search of many r²SCAN relaxations, four at a time, in the small cell, 14 runs (96 atoms): 1,446 to 5,213 s each on 16 vCPUs (AMD EPYC).", "r²SCAN relaxation, in the main cell, 87 runs: 75 to 827 s each on 8 vCPUs (AMD EPYC, Intel Xeon).", "HSE06 band edges, in the primitive cell (12 atoms): 17 s on 32 vCPUs (AMD EPYC).", "r²SCAN band edges, in the primitive cell, 2 runs (12 atoms): 8 to 42 s each on 32 vCPUs (AMD EPYC).", "HSE06 relaxation, in the main cell, 51 runs: 7 to 32 s each on one H100.", "r²SCAN relaxation, in the large cell: 94 s on 32 vCPUs (AMD EPYC).", "r²SCAN relaxation, in the large cell, 6 runs: 7 to 21 s each on one H100.", "PBE0 relaxation, in the main cell, 7 runs: 7 to 14 s each on one H100.", "PBE0 band edges, in the primitive cell (12 atoms): 15 s on 32 vCPUs (AMD EPYC)."]}